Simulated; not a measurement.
{"formula": "Y5Ta2O12", "space_group": "C2/m", "property": "orbital make-up of the electronic states", "method": {"name": "r²SCAN, with Löwdin's projections of the states", "program": "our DFT code", "known_error": "In our tests on 61 crystals, our DFT code and VASP agreed within 0.05 eV on a centre and 1 point on a share nine times in ten, but another choice of orbitals often changes a share by 10 to 60% of itself, and typically moves a centre by 0.1 eV, or by 0.3 for an early metal's d and 0.7 for a metal's p."}, "notes": ["Our DFT code projects the states on free atoms' orbitals, made orthogonal by Löwdin's method, and our own script averages over energy, so counts and shares are approximate.", "A shell's centre is the mean energy of the middle 80% of its filled states, over all its element's atoms, and its marks are the means around their 10% and 90% points. Its count includes its share of the bonds, so a formally empty shell has one too.", "What a shell has below the lowest energy that is counted, as in the 2s bands of N, O and F, is left out, so its count can be short.", "Energies are from the Fermi level, and states are counted down to −12 eV. A shell may have gaps between its marks, so its centre is a mean and needn't be a level. Weight in a distant band can pull a mark far out, and the centre too.", "Densities of states are of both spins, and are converged to about 5%, except beside narrow peaks and in dips. Those at the Fermi level are averaged over about 0.1 eV, so beside a steep edge they take in its tail.", "The rest of the states lies in shells that aren't named, such as most elements' outer s, or in no orbital, as between the atoms. Most metals' empty p shells aren't projected on, so their neighbours' counts and shares take in part of that weight.", "The d shell of Y is wide enough to take in part of the neighbours' states, so its weight in the filled states and at the Fermi level can be too high.", "These states are calculated without spin–orbit coupling, which would split Ta 5d."], "structure": {"cell": {"a": 12.371, "b": 5.854, "c": 7.373, "beta": 107.43}, "sites": [["Y", "2a", 0, 0, 0], ["Y", "4i", 0.3014, 0, 0.1366], ["Y", "4i", 0.3082, 0, 0.6746], ["Ta", "4h", 0, 0.2424, 0.5], ["O", "4i", 0.0008, 0, 0.3068], ["O", "4i", 0.499, 0, 0.6946], ["O", "8j", 0.1542, 0.2504, 0.0741], ["O", "8j", 0.1649, 0.2656, 0.5845]], "relaxed_in": "r²SCAN", "starting_structure": "a calculated one from the Alexandria database"}, "values": {"filled_shells": {"Y 4d": {"electrons_per_atom": 1.1, "centre_eV": -5.49, "lower_mark_eV": -7.3, "upper_mark_eV": -4.0}, "Ta 5d": {"electrons_per_atom": 2.5, "centre_eV": -6.57, "lower_mark_eV": -8.1, "upper_mark_eV": -1.3}, "O 2p": {"electrons_per_atom": 4.9, "centre_eV": -5.27, "lower_mark_eV": -7.4, "upper_mark_eV": -3.8}}, "states_at_the_fermi_level_per_eV_per_atom": 0.063, "mean_states_per_eV_per_atom_in_ranges_from_the_fermi_level": {"−1.5 to 0 eV": 0.035, "−0.3 to 0 eV": 0.074, "0 to 0.3 eV": 0.059, "0 to 1.5 eV": 0.14}, "shares_at_the_fermi_level_percent": {"Ta 5d": 71, "O 2p": 23, "Y 4d": 3, "the rest": 3}, "states_at_the_fermi_level_per_eV_per_atom_of_its_element": {"Y 4d": 0.008, "Ta 5d": 0.42, "O 2p": 0.023}}, "ground_state": {"method": "r²SCAN", "program": "our DFT code", "energy_above_hull_meV_per_atom": 37, "magnetic_order": "none"}, "notes_on_the_results": {"notes": ["Within 1.5 eV of the Fermi level the density of states, per eV and atom and averaged over about 0.1 eV, is highest (0.44) at +1.35 eV. Unaveraged, it is under 0.002, as in a gap or a very light band, from about −3.21 to −0.61 eV."]}, "run_times": {"this_property": ["Our DFT code, r²SCAN single point with density of states (19 atoms, 245 k-points, 1,690-point k-mesh for the density of states): 68 s on 16 vCPUs (AMD EPYC)."]}}